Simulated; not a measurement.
{"formula": "CoNiPd2", "space_group": "P4/mmm", "property": "optical response and colour of a metal", "method": {"name": "r²SCAN", "program": "dft", "known_error": "In our tests on 21 metals, its reflectance near 633 nm missed the measured one by 4 percentage points in the median, but by 19 to 28 in copper, TiN and AuAl₂, and in an earlier test by 38 in VN."}, "notes": ["The spectrum is that of independent particles, without local fields or spin–orbit coupling. The free electrons' damping isn't calculated, but taken as 0.1 eV. The transitions between bands are smeared by 0.1 eV, and their lifetimes, which would smooth peaks and dips, are left out.", "A reflectance is a flat surface's at normal incidence, and the colour is that of its mirror reflection in daylight. They and ε are means over polarisations. The film is free-standing and has that mean ε, and the sunlight is AM1.5G. The sphere is far smaller than the wavelength, and a value for a range is a mean over photon energy.", "These are the figures of the magnetic order that is given, and can change much with that order. The plasma energy and colour can be far off if the moments are false.", "The lowest plasmon is taken as the first energy at which ε₁ rises through zero with an ε₂ under 2, or under 5 if that zero is sharp.", "The remaining notes are on the crystal's structure and ground state.", "r²SCAN puts the magnetic metals Cr, Fe and Co too low in energy beside many of their compounds, so one that has been made can seem unstable, most of all where that element is among its competing phases.", "r²SCAN can give a metal moments that are too large, or that the real one lacks, and can choose the wrong order."], "values": {"unscreened_plasma_energy_of_free_electrons_eV": 6.67, "least_unscreened_plasma_energy_over_polarisations_eV": 6.32, "polarisation_of_plasmon_and_onset": "none, as they are those of the mean ε", "lowest_plasmon_eV": null, "interband_onset_eV": null, "reflectance_percent": {"450 nm": 63, "550 nm": 71, "633 nm": 72, "650 nm": 72}, "permittivity_at_633_nm": {"ε1": -17, "ε2": 23}, "interband_ε2": {"0.5 eV": 53, "0.75 eV": 42, "1 eV": 39, "1.25 eV": 35, "1.5 eV": 33, "2 eV": 22, "3 eV": 11, "5 eV": 5.0}, "plasmonic_quality_−ε1/ε2_at_633_nm": 0.74, "colour_CIELAB": {"L*": 87, "a*": -1, "b*": 6, "C*": 6}, "sunlight_absorbed_by_an_opaque_piece_percent": 28, "daylight_through_a_10_nm_film_percent": 21, "width_of_hyperbolic_range_eV": 0.0, "absorption_of_a_small_sphere_in_water_um2_per_um3": {"400 to 700 nm": 15, "700 to 1350 nm": 3.3}, "mean_interband_ε2_from_800_to_2500_nm": 39}, "structure": {"cell": {"a": 2.66, "c": 7.338}, "sites": [["Co", "1a", 0, 0, 0], ["Ni", "1b", 0, 0, 0.5], ["Pd", "2h", 0.5, 0.5, 0.2509]], "relaxed_in": "r²SCAN", "starting_structure": "a calculated one from the Alexandria database"}, "ground_state": {"method": "r²SCAN", "program": "dft", "energy_above_hull_meV_per_atom": 74, "magnetic_order": "ferromagnetic"}, "notes_on_the_results": {"notes": ["The free electrons' plasma energy is 6.67 eV (6.8 across c and 6.3 along c). The mean ε₁ first rises through zero at 7.86 eV, but with an ε₂ of 2.2 that is too damped to count as a plasmon. With such a loss a zero counts only if its width is under a fifth of its energy, and this one's width is 4.04 eV. The mean ε has no plasmon up to 24 eV.", "The mean ε₂ of the transitions between bands is already over 1 at 0.3 eV, the lowest energy that is looked at, so no onset is given.", "At 633 nm, depending on the polarisation, it reflects 73% across c and 70% along c, a contrast of 3 points.", "The absorption of a small sphere of it in water has no strong, clear peak between 0.5 and 5 eV, but rises to 104 μm² per μm³ by 5 eV. The sphere's plasmon needs ε₁ near −3.5 and a small ε₂.", "From 7.74 eV to 7.92 eV, ε₁ is negative for one polarisation and positive for another. But to count as hyperbolic it has to be larger in size than ε₂ in both, and no such range is 0.05 eV wide. Within that stretch it comes nearest at 7.83 eV, where ε is −0.11 + 2.2i across c and 0.12 + 2.3i along c."]}, "run_times": {"this_property": ["r²SCAN single point with independent-particle optics (4 atoms, 3,888 k-points, 77 bands, k·p interpolation between the k-points, spin-polarised): 4.0 min on 4 vCPUs (AMD EPYC)."]}}